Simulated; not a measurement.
{"formula": "Al4SiO8", "space_group": "C2/m", "property": "point defect", "of": {"defect": "F on O's site", "site": ["O", "4i", 0.1577, 0, 0.2116]}, "method": {"name": "HSE06 supercell at one k-point, with the atoms held where r²SCAN left them after a search in PBEsol, and corrected for its size", "program": "VASP 6.6.1, with our DFT code for the band gap and the permittivities, and pydefect 0.10.1 for the correction"}, "notes": ["Only the nearest neighbours are listed, so longer bonds may be left out.", "The remaining notes are on the crystal's structure and ground state.", "The gap in r²SCAN is typically 20 to 30% too narrow, by our tests."], "caution": "Some of these results are doubtful; see the notes after them.", "values": {"host_band_gap_eV": 6.63, "stable_charges": [1, -1], "transition_levels": [{"charges": "+1/-1", "above_valence_band_eV": 5.79, "below_conduction_band_eV": 0.84}]}, "structure": {"cell": {"a": 11.779, "b": 2.854, "c": 9.036, "beta": 125.56}, "sites": [["Al", "4i", 0.2415, 0, 0.6399], ["Al", "4i", 0.4611, 0, 0.2804], ["Si", "2a", 0, 0, 0], ["O", "4i", 0.1116, 0, 0.6974], ["O", "4i", 0.1577, 0, 0.2116], ["O", "4i", 0.3558, 0, 0.5391], ["O", "4i", 0.4427, 0, 0.0728]], "relaxed_in": "r²SCAN", "starting_structure": "a calculated one from the Open Quantum Materials Database"}, "ground_state": {"method": "r²SCAN", "program": "our DFT code", "energy_above_hull_meV_per_atom": 61, "magnetic_order": "none"}, "notes_on_the_results": {"notes": ["Charges from +1 to −1 were calculated, in a supercell of 104 atoms whose images lie 10.7 Å apart. There, at one mean-value k-point, away from Γ, VASP relaxed 13 defect structures with PBEsol, and then, with r²SCAN, the best at each charge that the defect held. A relaxation stops, often at its first step in the second functional, once it is predicted to gain under 4 meV more in the first or 8 meV in the second, and that gain is counted. One that runs out of steps may have up to 50 meV left. The size correction (after Kumagai and Oba) uses a static permittivity of 7.1 to 10.0 by axis. Of three sites it is on the one that is lowest at a charge of +1, by 0.47 and 0.77 eV in PBEsol. Its other charges were started only there, and on another site its levels may differ. Of the four sites that O has, only three were calculated.", "VASP then ran HSE06 on three of the defect's structures and on the perfect cell, with the atoms held. Those are the states that were stable in r²SCAN or might become so, and the hybrid hasn't tested any other charge. The valence-band top is the perfect cell's highest level, moved by r²SCAN's step from its k-point to the true top, and the gap of 6.6 eV is HSE06's by our DFT code.", "As the Fermi level rises through the gap, the defect's charge goes from +1 to −1. (+1/−1) lies 5.79 eV above the valence-band top and 0.84 eV below the conduction-band bottom. It takes more than one electron at once (negative U), and there the charge 0 lies 0.59 eV higher.", "Counting from the valence-band top, the study from r²SCAN's energies, in the same gap, has (+1/−1) at 5.88 eV.", "At a charge of +1, it has 1 Si at 1.93 Å and 2 Al at 1.94 Å, where O had 1 Si at 1.72 Å and 2 Al at 1.84 Å. At a charge of −1, it has 2 Al at 1.82 Å, where O had 1 Si at 1.72 Å and 2 Al at 1.84 Å (of which 1 Si is now 2.26 Å away), and lies 0.5 Å off the site.", "HSE06 often makes so wide a gap too narrow, by a few tenths of an eV or, in the widest, by over 2 eV, so levels may lie further from one edge or both than is given, and one just inside the true gap may be missed."], "on_the_method": {"known_error": "Twenty donors' levels were 0.13 eV from measured ones on average, but the eight deeper than 0.1 eV were 0.3 off and the worst 1.2."}}, "run_times": {"this_property": ["Our DFT code, r²SCAN single point (13 atoms, 80 k-points): 5 s on 4 vCPUs (Intel Xeon 6975P-C).", "Our DFT code, HSE06 single point with band energies (13 atoms, 48 k-points, bands at 1 k-point): 3.9 min on 16 vCPUs (AMD EPYC).", "Our DFT code, r²SCAN single point with band energies (13 atoms, 144 k-points, bands at 4 k-points): 7 s on 4 vCPUs (AMD EPYC).", "Our DFT code, r²SCAN DFPT Γ-point phonons, permittivity and Born charges with their ground state (13 atoms, 80 k-points, further k-points of its own for the field's response): 16 s on 16 vCPUs (AMD EPYC).", "pydefect, finite-size charge corrections, 14 runs: 2 to 3 s each on 4 vCPUs (AMD EPYC), summing to 39 s.", "Its runs, timed or not, include those on the perfect crystal, and the semilocal search for the defect's structures."]}}